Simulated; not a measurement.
{"formula": "Ti3RuO8", "space_group": "Immm", "property": "altermagnetism and spin splitting", "method": {"name": "r²SCAN", "program": "dft", "known_error": "Its classing of a given order agreed with a second analysis for all 137 antiferromagnets in our tests, so it is as sure as the calculated order and structure."}, "notes": ["These values belong to the calculated collinear order, which may well not be the real one, and another order would have others.", "In the calculated order, spins are opposed in all of the Ru–Ru pairs at 5.48 Å and in none at 5.95 Å. The real crystal's pattern can be another.", "The remaining notes are on the crystal's structure and ground state.", "Without a U, r²SCAN can turn an insulating oxide or halide with moments into a metal.", "r²SCAN can give a metal moments that are too large, or that the real one lacks, and can choose the wrong order."], "caution": "The crystal's structure or ground state is in some doubt; see the notes after the results.", "structure": {"cell": {"a": 5.95, "b": 6.478, "c": 6.536}, "sites": [["Ti", "2a", 0, 0, 0], ["Ti", "4f", 0.2461, 0.5, 0], ["Ru", "2b", 0, 0.5, 0.5], ["O", "4g", 0, 0.3064, 0], ["O", "4h", 0, 0.1983, 0.5], ["O", "8m", 0.2426, 0, 0.1994]], "relaxed_in": "r²SCAN", "starting_structure": "an ordered model of a disordered alloy, made by putting other elements into a structure from the Materials Project or the Crystallography Open Database and relaxing it with the learned potential PET-OMat"}, "values": {"is_altermagnet": false, "largest_spin_moment_within_a_sphere_μB": 1.08}, "ground_state": {"method": "r²SCAN", "program": "dft", "energy_above_hull_meV_per_atom": 46, "magnetic_order": "antiferromagnetic"}, "notes_on_the_results": {"notes": ["It isn't an altermagnet, since a translation takes one spin's atoms to the other's, which makes the two spins' bands the same at every k-point. None of the orders that were searched is one.", "The remaining notes are on the crystal's structure and ground state.", "The ground state leaves out spin–orbit coupling, which is strong on Ru, and can change or remove the moments, and with them the order and any gap."]}}